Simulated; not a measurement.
{"material": "Ta(110) on TiB(101) (FeB structure)", "family": "metal films on borides", "design": {"metal": "Ta(110)", "substrate": "TiB(101)"}, "interface": "Ta(110) on TiB(101) (FeB structure)", "metal_structure": "bcc", "model": "A clean film on a clean face, at 0 K. It is strained to a common cell with at least six of its atoms to a layer, and never to a smaller one or a multiple of that, even where the two lattices match, so it usually meets the face at many different sites. The work of adhesion is the work to part them, or twice the metal's surface energy if that is less. The contact angle follows from it by the Young–Dupré equation.", "method": "r²SCAN+rVV10 with PAW at 450 eV, in the DFT code. The learned potential PET-MAD searched for the face's reconstruction and the film's placing, and DFT relaxed the lowest that it found, with the ceramic's lower half held and the film's outer layers rigid. There is no dipole correction. Each material's crystal and surface energy, and an insulator's band edges, were calculated once beforehand, and aren't among this design's timed runs.", "check_against_measurements": {"summary": "The work of adhesion was compared with published wetting, mostly read at second hand (Samsonov 1973, Passerone 2006 and 2007, and others). Nearly all is of liquid drops, whose works were divided by 0.78, the median ratio of the liquids' measured tensions to the calculated surface energies. On 18 pairs, changes were 1.21 J/m² off, against 1.36 for predicting none. All 18 were calculated to wet fully, though 13 were measured at over 90°, perhaps on oxidised faces. Each value is then twice the metal's surface energy, whatever the substrate. With one disputed pair, Cu on TiB₂, the method is no better than predicting no change. The height is unchecked. Those pairs are all on TiB₂, ZrB₂ and HfB₂, so the other borides are unchecked, as are films of Sb, Bi and compounds.", "properties": {"work of adhesion": {"bar": "missed, with an error in a change of 1.21 J/m² where at most 0.45 was allowed, and 55% of signs right where 80% were needed", "least_change_taken_as_resolved": "1.3 J/m²"}}}, "caution": "Some of these results are doubtful; see the notes after them.", "work_of_adhesion_J_per_m2": 5.62, "work_to_part_J_per_m2": 5.62, "work_to_part_before_sides_relax_J_per_m2": 7.47, "work_to_part_by_PET_MAD_J_per_m2": 5.34, "given_back_as_sides_relax_J_per_m2": {"film": 1.31, "ceramic": 0.54}, "contact_angle_degrees": 15, "metal_surface_energy_J_per_m2": 2.86, "ceramic_surface_energy_mean_of_both_faces_J_per_m2": 3.3, "first_layer_above_highest_ceramic_atom_angstrom": 1.63, "first_layer_to_nearest_ceramic_atom": {"Ta–Ti": {"least_angstrom": 2.54, "mean_angstrom": 2.82, "film_atoms": 9, "film_atoms_near_the_least": 4, "near_means_within_angstrom": 0.35}, "Ta–B": {"least_angstrom": 2.32, "mean_angstrom": 2.42, "film_atoms": 9, "film_atoms_near_the_least": 9, "near_means_within_angstrom": 0.35}}, "in_the_top_angstrom_of_a_cell_of_the_bare_face": "1 Ti and 3 B", "area_angstrom2": 69.4, "film_principal_strains": [0.0667, -0.0581], "angle_as_laid_between_film_shortest_in_plane_bond_and_face_shortest_repeat_degrees": 35.5, "k_mesh": [4, 3, 1], "crystals": ["TiB is indexed in Pnma, with a = 6.091 Å, b = 3.044 Å, c = 4.550 Å, as DFT relaxed it. It started from the Crystallography Open Database's entry 9008946, which PET-MAD relaxed first."], "structure_relaxed_by_PET_MAD": {"cell_angstrom": [[-7.603, 3.044, 0.0], [0.0, -9.133, 0.0], [0.0, 0.0, 29.663]], "elements": ["Ti", "Ti", "Ti", "Ti", "Ti", "Ti", "Ti", "Ti", "Ti", "B", "B", "B", "B", "B", "B", "B", "B", "B", "B", "B", "B", "Ti", "Ti", "Ti", "Ti", "Ti", "Ti", "Ti", "Ti", "Ti", "Ti", "Ti", "Ti", "B", "B", "B", "B", "B", "B", "B", "B", "B", "B", "B", "B", "Ti", "Ti", "Ti", "Ti", "Ti", "Ti", "Ti", "Ti", "Ti", "Ti", "Ti", "Ti", "B", "B", "B", "B", "B", "B", "B", "B", "B", "B", "B", "B", "Ti", "Ti", "Ti", "Ta", "Ta", "Ta", "Ta", "Ta", "Ta", "Ta", "Ta", "Ta", "Ta", "Ta", "Ta", "Ta", "Ta", "Ta", "Ta", "Ta", "Ta", "Ta", "Ta", "Ta", "Ta", "Ta", "Ta", "Ta", "Ta", "Ta", "Ta", "Ta", "Ta", "Ta", "Ta", "Ta", "Ta", "Ta", "Ta"], "positions_angstrom": [[-2.769, -3.806, 5.5], [-2.769, -0.762, 5.5], [-2.769, -6.85, 5.5], [-0.435, -5.328, 5.898], [-0.435, -2.284, 5.898], [-0.435, -8.373, 5.898], [-4.921, -5.328, 6.732], [-4.921, -2.284, 6.732], [-4.921, 0.76, 6.732], [-6.701, -3.806, 7.024], [-6.701, -0.762, 7.024], [-6.701, 2.282, 7.024], [-2.59, -5.328, 7.208], [-2.59, -2.284, 7.208], [-2.59, 0.76, 7.208], [-3.426, -3.806, 7.711], [-3.426, -0.762, 7.711], [-3.426, -6.85, 7.711], [-6.94, -5.328, 7.935], [-6.94, -2.284, 7.935], [-6.94, 0.76, 7.935], [-1.108, -3.806, 8.189], [-1.108, -0.762, 8.189], [-1.108, -6.85, 8.189], [-5.55, -3.806, 9.075], [-5.55, -0.761, 9.075], [-5.55, -6.85, 9.075], [-3.172, -5.328, 9.488], [-3.172, -2.284, 9.488], [-3.172, 0.761, 9.488], [-0.033, -5.327, 10.375], [-0.033, -2.283, 10.375], [-0.033, -8.372, 10.375], [-1.802, -3.804, 10.639], [-1.801, -0.759, 10.639], [-1.801, -6.848, 10.64], [-5.308, -5.33, 10.852], [-5.308, -2.286, 10.85], [-5.308, 0.759, 10.851], [-6.142, -3.808, 11.354], [-6.143, -0.763, 11.354], [-6.141, 2.281, 11.355], [-2.051, -5.324, 11.581], [-2.052, -2.28, 11.581], [-2.052, 0.764, 11.582], [-3.814, -3.81, 11.848], [-3.813, -0.764, 11.846], [-3.812, -6.852, 11.849], [-0.724, -3.796, 12.754], [-0.719, -0.749, 12.753], [-0.724, -6.837, 12.756], [-5.893, -5.338, 13.117], [-5.898, -2.292, 13.113], [-5.894, 0.752, 13.117], [-2.793, -5.324, 14.08], [-2.788, -2.282, 14.068], [-2.784, 0.767, 14.07], [-4.512, -3.826, 14.293], [-4.506, -0.781, 14.279], [-4.499, -6.868, 14.304], [-0.526, -5.299, 14.518], [-0.508, -2.258, 14.502], [-0.516, -8.348, 14.508], [-1.312, -3.754, 15.061], [-1.312, -0.708, 15.062], [-1.323, -6.804, 15.072], [-4.8, -5.369, 15.24], [-4.813, -2.319, 15.211], [-4.78, 0.719, 15.227], [-6.589, -3.832, 15.326], [-6.567, -0.779, 15.332], [-6.57, 2.256, 15.32], [-5.766, 0.444, 17.482], [-3.464, -0.843, 16.499], [-8.546, 0.897, 16.86], [-6.01, -2.586, 17.46], [-3.55, -3.816, 16.547], [-1.082, -5.158, 16.878], [-5.851, -5.651, 17.498], [-3.48, -6.912, 16.595], [-0.972, -8.244, 16.886], [-5.231, 1.64, 19.697], [-2.808, 0.434, 19.263], [-0.269, -0.635, 19.445], [-7.16, -0.875, 19.541], [-4.491, -1.754, 19.456], [-2.048, -2.939, 19.369], [-6.188, -4.229, 19.715], [-3.592, -5.214, 19.341], [-1.156, -6.418, 19.438], [-4.928, -0.181, 21.833], [-2.393, -1.196, 21.833], [-7.462, 0.834, 21.833], [-6.617, -2.549, 21.833], [-4.083, -3.564, 21.833], [-1.549, -4.578, 21.833], [-5.772, -5.931, 21.833], [-3.238, -6.946, 21.833], [-0.704, -7.961, 21.833], [-5.35, 1.51, 24.163], [-2.816, 0.496, 24.163], [-0.281, -0.519, 24.163], [-7.04, -0.858, 24.163], [-4.505, -1.872, 24.163], [-1.971, -2.887, 24.163], [-6.195, -4.24, 24.163], [-3.66, -5.255, 24.163], [-1.126, -6.27, 24.163]]}, "structure_relaxed_by_DFT": {"cell_angstrom": [[-7.603, 3.044, 0.0], [0.0, -9.133, 0.0], [0.0, 0.0, 29.663]], "elements": ["Ti", "Ti", "Ti", "Ti", "Ti", "Ti", "Ti", "Ti", "Ti", "B", "B", "B", "B", "B", "B", "B", "B", "B", "B", "B", "B", "Ti", "Ti", "Ti", "Ti", "Ti", "Ti", "Ti", "Ti", "Ti", "Ti", "Ti", "Ti", "B", "B", "B", "B", "B", "B", "B", "B", "B", "B", "B", "B", "Ti", "Ti", "Ti", "Ti", "Ti", "Ti", "Ti", "Ti", "Ti", "Ti", "Ti", "Ti", "B", "B", "B", "B", "B", "B", "B", "B", "B", "B", "B", "B", "Ti", "Ti", "Ti", "Ta", "Ta", "Ta", "Ta", "Ta", "Ta", "Ta", "Ta", "Ta", "Ta", "Ta", "Ta", "Ta", "Ta", "Ta", "Ta", "Ta", "Ta", "Ta", "Ta", "Ta", "Ta", "Ta", "Ta", "Ta", "Ta", "Ta", "Ta", "Ta", "Ta", "Ta", "Ta", "Ta", "Ta", "Ta", "Ta"], "positions_angstrom": [[-2.769, -3.806, 5.5], [-2.769, -0.762, 5.5], [-2.769, -6.85, 5.5], [-0.435, -5.328, 5.898], [-0.435, -2.284, 5.898], [-0.435, -8.373, 5.898], [-4.921, -5.328, 6.732], [-4.921, -2.284, 6.732], [-4.921, 0.76, 6.732], [-6.701, -3.806, 7.024], [-6.701, -0.762, 7.024], [-6.701, 2.282, 7.024], [-2.59, -5.328, 7.208], [-2.59, -2.284, 7.208], [-2.59, 0.76, 7.208], [-3.426, -3.806, 7.711], [-3.426, -0.762, 7.711], [-3.426, -6.85, 7.711], [-6.94, -5.328, 7.935], [-6.94, -2.284, 7.935], [-6.94, 0.76, 7.935], [-1.108, -3.806, 8.189], [-1.108, -0.762, 8.189], [-1.108, -6.85, 8.189], [-5.55, -3.806, 9.075], [-5.55, -0.761, 9.075], [-5.55, -6.85, 9.075], [-3.172, -5.328, 9.488], [-3.172, -2.284, 9.488], [-3.172, 0.761, 9.488], [-0.033, -5.327, 10.375], [-0.033, -2.283, 10.375], [-0.033, -8.372, 10.375], [-1.805, -3.804, 10.636], [-1.805, -0.759, 10.637], [-1.804, -6.848, 10.638], [-5.307, -5.33, 10.842], [-5.307, -2.285, 10.844], [-5.307, 0.76, 10.843], [-6.145, -3.808, 11.35], [-6.146, -0.762, 11.349], [-6.144, 2.282, 11.351], [-2.054, -5.325, 11.579], [-2.054, -2.28, 11.579], [-2.053, 0.764, 11.579], [-3.81, -3.809, 11.842], [-3.812, -0.762, 11.84], [-3.81, -6.85, 11.845], [-0.703, -3.797, 12.721], [-0.702, -0.75, 12.722], [-0.704, -6.84, 12.727], [-5.882, -5.334, 13.106], [-5.891, -2.29, 13.106], [-5.883, 0.754, 13.107], [-2.774, -5.318, 14.045], [-2.771, -2.282, 14.04], [-2.765, 0.77, 14.046], [-4.498, -3.819, 14.283], [-4.493, -0.776, 14.279], [-4.483, -6.864, 14.293], [-0.499, -5.301, 14.498], [-0.487, -2.257, 14.482], [-0.492, -8.348, 14.493], [-1.288, -3.758, 15.028], [-1.284, -0.71, 15.023], [-1.294, -6.803, 15.043], [-4.784, -5.357, 15.219], [-4.79, -2.31, 15.204], [-4.759, 0.726, 15.221], [-6.56, -3.821, 15.323], [-6.544, -0.767, 15.322], [-6.545, 2.268, 15.324], [-5.789, 0.433, 17.462], [-3.432, -0.824, 16.506], [-8.56, 0.882, 16.821], [-6.034, -2.559, 17.467], [-3.52, -3.806, 16.53], [-1.078, -5.168, 16.852], [-5.853, -5.646, 17.497], [-3.456, -6.892, 16.569], [-0.981, -8.253, 16.865], [-5.251, 1.621, 19.644], [-2.807, 0.433, 19.222], [-0.299, -0.65, 19.425], [-7.174, -0.867, 19.521], [-4.478, -1.784, 19.422], [-2.05, -2.933, 19.31], [-6.196, -4.244, 19.667], [-3.598, -5.209, 19.298], [-1.158, -6.439, 19.403], [-4.936, -0.193, 21.772], [-2.402, -1.208, 21.772], [-7.47, 0.821, 21.772], [-6.625, -2.561, 21.772], [-4.091, -3.576, 21.772], [-1.557, -4.591, 21.772], [-5.781, -5.944, 21.772], [-3.246, -6.958, 21.772], [-0.712, -7.973, 21.772], [-5.358, 1.498, 24.102], [-2.824, 0.483, 24.102], [-0.29, -0.532, 24.102], [-7.048, -0.87, 24.102], [-4.514, -1.885, 24.102], [-1.979, -2.899, 24.102], [-6.203, -4.252, 24.102], [-3.669, -5.267, 24.102], [-1.134, -6.282, 24.102]]}, "notes_on_the_results": {"warnings": ["The first layer's atoms have moved sideways against one another by 0.7 Å in rms, so that layer has turned or rearranged under the rest of the film, and the results are for that structure. In PET-MAD this placing takes 5.34 J/m² to part, against a median of 5.34 for all 16."]}, "run_times": ["search of a film's placings with PET-MAD (108 atoms): 91 s on 16 vCPUs (AMD EPYC).", "r²SCAN+rVV10 relaxation of a slab, 5 runs (36 to 108 atoms): 32 to 403 s each on 16 vCPUs (AMD EPYC)."]}